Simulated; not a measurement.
{"formula": "SrBiO3", "space_group": "R3", "property": "Seebeck coefficient against doping and temperature", "of": {"carriers": "electrons"}, "method": {"name": "Boltzmann equation at a constant relaxation time, on r²SCAN's bands with spin–orbit coupling", "program": "The DFT code and BoltzTraP2 26.3.1", "known_error": "In our only tests with gaps over 1 eV in r²SCAN, on three oxides and TiCoSb, whose gaps reach 2.2 eV, it fell short of all 14 measured coefficients, typically by a third."}, "notes": ["BoltzTraP2 interpolated the bands from 77 k-points that symmetry leaves distinct, and misses further points near the edges by about 1 meV.", "Each mass is that of one parabolic band with as many electrons and the same conductivity or Seebeck coefficient.", "The values without an axis are for grains of all orientations side by side.", "While one sign of carrier conducts, the coefficient depends on how the relaxation time changes with energy, and not on its length. The second set of values has scattering in proportion to the density of states, which in doped crystals missed measurements by more, nearly always falling short, and sometimes had the wrong sign.", "The highest power factor is sought among the dopings of 10¹⁷ to 10²¹ per cm³ that give the coefficient the carriers' own sign, and leave the Fermi level within 0.5 eV of the gap.", "Doping only moves the Fermi level in the static crystal's bands, which is crude at 10²¹ per cm³. Phonon drag and polarons are left out, and whether the crystal can be so doped or so heated isn't calculated.", "The remaining notes are on the crystal's structure and ground state.", "The gap in r²SCAN is typically 20 to 30% too narrow, by our tests."], "values": {"net_doping_per_cm3": [1e+18, 1e+19, 1e+20, 1e+21], "seebeck_coefficient_microvolt_per_K": {"300 K": [-720, -522, -326, -146], "600 K": [-781, -583, -384, -185], "900 K": [-796, -598, -399, -196]}, "seebeck_coefficient_with_scattering_by_density_of_states_microvolt_per_K": {"300 K": [-640, -442, -247, -74], "600 K": [-733, -534, -336, -143], "900 K": [-768, -569, -371, -171]}, "seebeck_coefficient_by_axis_microvolt_per_K": {"a": {"300 K": [-720, -522, -326, -146], "600 K": [-781, -583, -384, -185], "900 K": [-796, -598, -399, -196]}, "c": {"300 K": [-720, -522, -327, -146], "600 K": [-781, -583, -384, -185], "900 K": [-796, -598, -399, -196]}}, "conductivity_over_relaxation_time_1e18_per_ohm_m_s": {"300 K": [0.0074, 0.074, 0.72, 5.9], "600 K": [0.0042, 0.041, 0.41, 3.6], "900 K": [0.0028, 0.028, 0.28, 2.5]}, "conductivity_over_relaxation_time_by_axis_1e18_per_ohm_m_s": {"a": {"300 K": [0.0072, 0.072, 0.7, 5.7], "600 K": [0.004, 0.04, 0.39, 3.5], "900 K": [0.0027, 0.027, 0.27, 2.4]}, "c": {"300 K": [0.008, 0.08, 0.78, 6.4], "600 K": [0.0044, 0.044, 0.44, 3.9], "900 K": [0.003, 0.03, 0.3, 2.7]}}, "fermi_level_above_the_conduction_band_bottom_eV": {"300 K": [-0.16, -0.1, -0.04, 0.03], "600 K": [-0.38, -0.26, -0.14, -0.01], "900 K": [-0.62, -0.44, -0.26, -0.07]}, "conductivity_mass_in_electron_masses": {"300 K": [3.8, 3.8, 3.9, 4.7], "600 K": [6.8, 6.8, 6.9, 7.8], "900 K": [10, 10, 10, 11]}, "seebeck_mass_in_electron_masses": {"300 K": [5.8, 5.8, 5.8, 5.9], "600 K": [4.6, 4.6, 4.6, 4.2], "900 K": [3.5, 3.5, 3.4, 3.1]}, "highest_power_factor_over_relaxation_time_1e10_W_per_m_K2_s": {"300 K": 13, "600 K": 12, "900 K": 9.7}, "doping_at_that_power_factor_per_cm3": {"300 K": 7e+20, "600 K": 9e+20, "900 K": 9e+20}, "seebeck_coefficient_at_that_power_factor_microvolt_per_K": {"300 K": -171, "600 K": -198, "900 K": -203}, "gap_of_these_bands_eV": 2.11}, "structure": {"cell": {"a": 6.001, "c": 15.801}, "sites": [["Sr", "3a", 0, 0, 0], ["Sr", "3a", 0, 0, 0.2686], ["Bi", "3a", 0, 0, 0.4842], ["Bi", "3a", 0, 0, 0.7834], ["O", "9b", 0.0628, 0.388, 0.066], ["O", "9b", 0.068, 0.7305, 0.55]], "relaxed_in": "r²SCAN", "starting_structure": "a calculated one from the Alexandria database"}, "ground_state": {"method": "r²SCAN", "program": "dft", "energy_above_hull_meV_per_atom": 39, "magnetic_order": "none"}, "notes_on_the_results": {"notes": ["The bands have a gap of 2.11 eV, against a gap of 2.12 eV without spin–orbit coupling.", "Within 0.3 eV of their bottom, the conduction bands have minima at the zone-boundary point k = (0, 0.5, 1) (3 valleys) and at Γ (one valley, 0.04 eV higher). Here k is in the reciprocal axes of the conventional cell. Valleys with a barrier of under 15 meV between them count as one.", "The remaining notes are on the crystal's structure and ground state.", "The crystal lies 39 meV per atom above another structure of this formula, a measured one (COD 1008815) in space group P2_1/c."]}, "run_times": {"this_property": ["r²SCAN+SOC single point with band energies, 2 runs (10 atoms, 4×4×4 k-mesh): 23 s (bands at 40 k-points) and 28 s (bands at 77 k-points) on 16 vCPUs (Intel Xeon).", "BoltzTraP2, band interpolation and Boltzmann transport (10 atoms, 10 bands, 77 irreducible k-points): 5 s on 4 vCPUs (AMD EPYC).", "BoltzTraP2, band interpolation and search for valleys (10 atoms, 10 bands, 77 irreducible k-points): 2 s on 4 vCPUs (AMD EPYC).", "Together these used 14 vCPU-minutes."]}}